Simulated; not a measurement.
{"material": "BiTeBr on SnSe₂", "family": "stacked monolayers of unlike semiconductors", "design": {"first": "SnSe2", "second": "BiTeBr"}, "what": "The band offsets of one monolayer on another. The barrier for an electron is the second sheet's conduction edge less the first's, and for a hole the first's valence edge less the second's. Where a sheet's two faces are of different elements, the one named last faces the other sheet. A polar sheet's free structure may be given either way up. No sheet's stability was tested. Structures are Cartesian, in Å.", "method": "The programs are VASP 6.6.1 (our patched build r9) and our DFT code, both without spin polarisation. Each free sheet is relaxed in r²SCAN+rVV10 in VASP, within its structure type, after a rough relaxation in PBEsol. Its band edges against the vacuum are from HSE06 in VASP, plus a shift by spin–orbit coupling. Its r²SCAN edges, which are given for comparison, are also VASP's, without the coupling. For SnSe₂, the spin–orbit shift is from r²SCAN in VASP. For BiTeBr, the spin–orbit shift is the difference between HSE06's bands with and without the coupling, in our DFT code. That sheet's bands are then interpolated onto a finer k-mesh, with the help of r²SCAN's bands with the coupling, also from our DFT code. The rise in the vacuum level across BiTeBr is from HSE06 in VASP, plus what the coupling adds to it in our DFT code's HSE06. A slightly strained common cell gives the spacing, the binding and the dipole that joining makes, which is added to the offsets. The stack is relaxed in r²SCAN+rVV10 in VASP, with no dipole correction. Its binding and dipole are from single points in r²SCAN+rVV10 in our DFT code, with a dipole correction and without spin–orbit coupling. The common cell stands for a twisted or incommensurate stack, on which the spacing and binding depend. The sheets' mixing of states and screening of each other are left out, as are excitons, and an alloy is one ordered cell. The check against measurements used only VASP, with spin–orbit shifts from r²SCAN, so the steps in our DFT code are untested against measurement.", "check_against_measurements": {"summary": "No barrier for electrons was scored against a measurement in this family. Five between dichalcogenides of Mo, W or Pt were missed by 0.07 eV on average (Baranowski 2017, Li 2021, Catanzaro 2023, Zhao 2024, Zhang 2025). The one that was found for another sheet, from MoS₂ into BN, is converted from two measurements for holes that disagree (Xing 2020, Huberich 2026), and the calculation is 1.3 eV under their mean. The barrier for holes failed its check, mostly through doubtful measurements that it missed by up to 2.8 eV, as from WSe₂ into SnS₂ (Zribi 2019). It was 0.4 to 0.5 eV too small into BN from three dichalcogenides (Ulstrup 2019, Sushko 2020, Magorrian 2022), and 0.4 too large from MoSe₂ into PbI₂ (Xiao 2020). From WS₂ into GaS it is 0.97 eV, against 0.58 for stoichiometric GaS and 0.92 for a sulphur-poor film (Lu 2021). The least change below is a guess from those misses. No binding energy was checked.", "properties": {"barrier for electrons": {"bar": "unchecked", "least_change_taken_as_resolved": "0.6 eV"}}, "failed": {"barrier for holes": "an error in a change of 1.12 eV, against a bar of 0.35 and 1.07 for predicting no change, mostly through three doubtful measurements among nine"}}, "caution": "Some of these results are doubtful; see the notes after them.", "first": {"name": "SnSe2", "formula": "SnSe2", "structure_type": "octahedra, like CdI₂", "edges_against_the_facing_vacuum_eV": {"r2SCAN": {"valence": -6.34, "conduction": -5.214}, "HSE06": {"valence": -6.574, "conduction": -5.08}, "HSE06_with_spin_orbit_shift": {"valence": -6.52, "conduction": -5.068}}, "edges_in_this_cell's_zone": ["Γ", "M"], "gap_eV": 1.452, "least_direct_gap_eV": 1.83, "vacuum_rise_from_far_to_facing_side_eV": -0.0, "before_relaxing": {"symbols": ["Se", "Sn", "Se"], "cell": [[3.7037, 0.0, 0.0], [-1.85185, 3.207498, 0.0], [0.0, 0.0, 16.922763]], "positions": [[-0.0, 2.138332, 7.0], [0.0, 0.0, 8.461381], [1.85185, 1.069166, 9.922763]]}, "relaxed": {"symbols": ["Se", "Sn", "Se"], "cell": [[3.819432, 0.0, 0.0], [-1.909716, 3.307725, 0.0], [0.0, 0.0, 17.158352]], "positions": [[-0.0, 2.20515, 7.0], [-0.0, 0.0, 8.579176], [1.909716, 1.102575, 10.158352]]}}, "second": {"name": "BiTeBr", "formula": "BiTeBr", "structure_type": "octahedra, like CdI₂", "edges_against_the_facing_vacuum_eV": {"r2SCAN": {"valence": -6.791, "conduction": -4.794}, "HSE06": {"valence": -7.059, "conduction": -4.787}, "HSE06_with_spin_orbit_shift": {"valence": -6.918, "conduction": -5.692}}, "edges_in_this_cell's_zone": ["0.24 Å⁻¹ from Γ", "Γ"], "gap_eV": 1.226, "least_direct_gap_eV": 1.325, "vacuum_rise_from_far_to_facing_side_eV": 1.069, "before_relaxing": {"symbols": ["Br", "Bi", "Te"], "cell": [[4.0326, 0.0, 0.0], [-2.0163, 3.492334, 0.0], [0.0, 0.0, 17.483081]], "positions": [[0.0, 2.328223, 7.0], [0.0, 0.0, 8.591157], [2.0163, 1.164111, 10.483081]]}, "relaxed": {"symbols": ["Br", "Bi", "Te"], "cell": [[4.280194, 0.0, 0.0], [-2.140097, 3.706757, 0.0], [0.0, 0.0, 17.579722]], "positions": [[-0.0, 2.471171, 7.0], [-0.0, 0.0, 8.828595], [2.140097, 1.235586, 10.579722]]}}, "alignment": "type II, with electrons in BiTeBr and holes in SnSe₂, 0.82 eV apart", "barriers_from_first_into_second_eV": {"electron": -0.633, "hole": 0.407}, "stack": {"principal_strains": [[-0.0146, -0.0146], [0.0153, 0.0153]], "spacing_A": 3.477, "rigid_binding_meV_per_A2": 10.39, "rise_of_second_sheet_by_the_dipole_eV": -0.008, "before_relaxing": {"symbols": ["Se", "Sn", "Se", "Se", "Sn", "Se", "Se", "Sn", "Se", "Se", "Sn", "Se", "Br", "Bi", "Te", "Br", "Bi", "Te", "Br", "Bi", "Te"], "cell": [[7.527032, 0.0, 0.0], [-3.763516, 6.518601, 0.0], [0.0, 0.0, 24.050074]], "positions": [[-0.0, 2.172867, 7.0], [0.0, 0.0, 8.579176], [1.881758, 1.086434, 10.158352], [-1.881758, 5.432168, 7.0], [-1.881758, 3.259301, 8.579176], [-0.0, 4.345734, 10.158352], [3.763516, 2.172867, 7.0], [3.763516, 0.0, 8.579176], [5.645274, 1.086434, 10.158352], [1.881758, 5.432168, 7.0], [1.881758, 3.259301, 8.579176], [3.763516, 4.345734, 10.158352], [1.564505, 2.342867, 13.470352], [0.31, 4.515734, 15.298947], [-0.944505, 2.342867, 17.050074], [5.328021, 0.17, 13.470352], [4.073516, 2.342867, 15.298947], [2.819011, 0.17, 17.050074], [-2.199011, 4.515734, 13.470352], [0.31, 0.17, 15.298947], [2.819011, 4.515734, 17.050074]]}, "relaxed": {"symbols": ["Se", "Sn", "Se", "Se", "Sn", "Se", "Se", "Sn", "Se", "Se", "Sn", "Se", "Br", "Bi", "Te", "Br", "Bi", "Te", "Br", "Bi", "Te"], "cell": [[7.527032, 0.0, 0.0], [-3.763516, 6.518601, 0.0], [0.0, 0.0, 24.197296]], "positions": [[0.003535, 2.174697, 7.000046], [0.000621, -0.000503, 8.596758], [1.884701, 1.075346, 10.195388], [-1.882108, 5.428308, 7.0], [-1.881374, 3.26059, 8.599176], [0.002542, 4.34663, 10.206149], [3.762297, 2.173446, 7.000053], [3.7633, -0.000959, 8.598477], [5.649731, 1.097307, 10.1896], [1.880525, 5.433653, 7.000239], [1.881485, 3.259934, 8.601145], [3.754389, 4.34547, 10.199955], [1.560532, 2.354113, 13.673161], [0.310928, 4.515552, 15.467954], [-0.946048, 2.340414, 17.1972], [5.323286, 0.156854, 13.681986], [4.073758, 2.344325, 15.475626], [2.818185, 0.172213, 17.196656], [-2.192523, 4.516539, 13.668375], [0.309126, 0.169066, 15.475164], [2.821239, 4.515816, 17.197296]]}}, "notes_on_the_results": {"warnings": ["One barrier is too near zero for this method to settle the type of alignment."]}, "run_times": ["HSE06 bands of a free sheet in our DFT code, on 12×12 k-points (3 atoms): 24 s on 16 vCPUs (Intel Xeon).", "HSE06 bands of a free sheet with spin–orbit coupling in our DFT code, on 12×12 k-points (3 atoms): 322 s on 16 vCPUs (AMD EPYC).", "r²SCAN bands of a free sheet with spin–orbit coupling in our DFT code, on 24×24 k-points (3 atoms): 55 s on 16 vCPUs (Intel Xeon).", "single point in r²SCAN+rVV10, in our DFT code, 3 runs (9 to 21 atoms): 17 to 39 s each on 8 vCPUs (Intel Xeon)."]}